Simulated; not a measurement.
{"material": "AlN with Zn on 8.33% of the cation sites and Si on 8.33% of the cation sites, as a (0001) film at +3% biaxial strain", "wanted": "its permittivity, stiffness and piezoelectric constants", "series": ["AlN with 4 X on cation sites and 4 Si on cation sites, in a cell of 48 formula units, as a film at +3% strain: the element X changes", "AlN with 4 Zn on cation sites and 4 X on cation sites, in a cell of 48 formula units, as a film at +3% strain: the element X changes", "AlN with 4 Zn on cation sites and 4 Si on cation sites, in a cell of 48 formula units, as a film: the strain changes", "AlN with n Zn on cation sites and n Si on cation sites, in a cell of 48 formula units, as a film at +3% strain: the number n changes"], "method": "Plane-wave PAW DFT in our DFT code, at 0 K, in a neutral periodic cell of 48 formula units, Al40Zn4Si4N48, with a smooth cutoff centred at 570 eV (510 in HSE06). Structures were searched with the learned potential PET-MAD, and relaxed on the forces of r²SCAN+rVV10. The cations are in one fixed quasi-random arrangement. The film is a bulk cell with no surfaces, whose plane is held at this strain from the same composition's stress-free wurtzite phase (positive is tensile). Its height is free. Values in r²SCAN, PBEsol and LDA are each relaxed again in that functional, on its own lattice. Gaps are between the last filled and the first empty level on four k-points that include Γ, after a search for lower electronic states, and HSE06's are on the r²SCAN+rVV10 structures. Optical permittivities and Born charges are by perturbation theory, on k-points that our DFT code refines. The ions' harmonic response, the stiffness and the Berry phases are by finite differences on the k-point (¼, ¼, ¼).", "definitions": "Permittivities are relative and at fixed strain, stiffnesses are at fixed field, and piezoelectric constants are the proper ones. All are those of one domain, with no part from moving walls, hopping defects or a change of phase. Axis 3 is c, from a cation to the anion that it bonds along c, and the tensors are averaged about it. d33f = e33/C33 and e31f = e31 − e33·C13/C33 are a clamped film's, kt² = e33²/(e33² + ε₀·ε33·C33), and the sound speed is the longitudinal one at open circuit. Stiffnesses are the slopes of the stress in the strained state, and C13 is that of σ3. The effective polar frequency is that at which one vibration with all the Born charges' strength would give the ions' part of the permittivity. The shifts are means along axis 3, for a field or a strain along it, and linearity is tested only there. Coordinations are Hoppe's effective ones.", "known_errors": ["Mean errors of r²SCAN+rVV10 against measurements at room temperature, with marks that were set beforehand: undoped wurtzites' stiffness, 5% on 15 values (mark 10%); undoped wurtzites' piezoelectric constants, 17% on 6 values (mark 20%); undoped wurtzites' static permittivity, 8% on 5 values (mark 15%); AlScN's stiffness, 5% on 14 values (mark 10%) and 8% on 6 changes with doping (mark 50%); AlScN's piezoelectric constants e, 10% on 11 values (mark 20%) and 22% on 2 changes with doping (mark 50%); AlScN's piezoelectric constants d, 13% on 7 values (mark 30%); d33 in wurtzite alloys other than AlScN, 57% on 4 values (mark 30%), which misses; their gain in d33, 37% on 6 changes with doping (mark 50%); AlN alloys' coupling, 36% on 7 values (mark 30%) and 65% on 2 changes with doping (mark 50%), which misses; AlN alloys' sound speed, 6% on 5 values (mark 7%) and 20% on 3 changes with doping (mark 50%); AlN alloys' static permittivity, 19% on 8 values (mark 20%); wurtzites' optical permittivity, 12% on 11 values (mark 10%) and 37% on 5 changes with doping (mark 50%), which misses.", "For AlN and its alloys alone, the sizes were off by these amounts: static permittivity −35 to +15% (9 values); constants e −13 to +24% (14 values); constants d −22 to +28% (9 values); coupling −4 to +94% (7 values); stiffness −16 to +14% (19 values); optical permittivity −6 to −3% (3 values).", "Most alloys' measured values are films' or resonators', and laboratories differ by up to about half, so that error may not all be the method's. Strained films, GaN's piezoelectric constants and hosts other than AlN, GaN and ZnO weren't checked against measurements.", "Against denser k-meshes, in three alloys, the semilocal permittivities, stiffnesses and e33 moved by 0.2% at most, and the shears' e by under 2%.", "In 8 polar cells VASP, along our DFT code's patterns of shifts, differed on average by 12.6% in the ions' part of ε33, 1.2% in e33 and 0.3% in C33.", "In 12 nitride alloys, the standard deviation between two or three quasi-random arrangements was 0 to 8% in e33, 1 to 12% in d33f and 0 to 5% in ε33."], "phases": {"wurtzite": {"static_permittivity_33": {"r²SCAN+rVV10": 10.18, "r²SCAN": 10.18, "PBEsol": 11.03, "LDA": 10.72}, "static_permittivity_11": {"r²SCAN+rVV10": 8.81, "r²SCAN": 8.86, "PBEsol": 9.35, "LDA": 9.09}, "optical_permittivity_33": {"r²SCAN+rVV10": 4.57, "r²SCAN": 4.56, "PBEsol": 5.01, "LDA": 4.89}, "optical_permittivity_11": {"r²SCAN+rVV10": 4.43, "r²SCAN": 4.41, "PBEsol": 4.81, "LDA": 4.7}, "e33_C_per_m2": {"r²SCAN+rVV10": 2.03, "r²SCAN": 1.96, "PBEsol": 2.16, "LDA": 2.23}, "e31_C_per_m2": {"r²SCAN+rVV10": -0.39, "r²SCAN": -0.36, "PBEsol": -0.44, "LDA": -0.47}, "e15_C_per_m2": {"r²SCAN+rVV10": -0.12, "r²SCAN": -0.1, "PBEsol": -0.15, "LDA": -0.17}, "d33f_pm_per_V": {"r²SCAN+rVV10": 6.88, "r²SCAN": 6.64, "PBEsol": 8.1, "LDA": 8.01}, "e31f_C_per_m2": {"r²SCAN+rVV10": -1.1, "r²SCAN": -1.03, "PBEsol": -1.28, "LDA": -1.35}, "thickness_coupling_kt2_percent": {"r²SCAN+rVV10": 13.4, "r²SCAN": 12.6, "PBEsol": 15.2, "LDA": 15.9}, "C33_GPa": {"r²SCAN+rVV10": 294, "r²SCAN": 296, "PBEsol": 267, "LDA": 279}, "C11_GPa": {"r²SCAN+rVV10": 340, "r²SCAN": 338, "PBEsol": 318, "LDA": 334}, "C12_GPa": {"r²SCAN+rVV10": 96, "r²SCAN": 93, "PBEsol": 95, "LDA": 101}, "C13_GPa": {"r²SCAN+rVV10": 104, "r²SCAN": 101, "PBEsol": 104, "LDA": 110}, "C44_GPa": {"r²SCAN+rVV10": 125, "r²SCAN": 125, "PBEsol": 114, "LDA": 119}, "sound_speed_along_c_km_per_s": {"r²SCAN+rVV10": 10.0, "r²SCAN": 10.0, "PBEsol": 9.64, "LDA": 9.78}, "gap_eV": {"r²SCAN+rVV10": 3.4, "r²SCAN": 3.41, "PBEsol": 2.76, "LDA": 3.0, "HSE06": 4.21}, "lattice_constants_A": {"r²SCAN+rVV10": [3.194, 4.897], "r²SCAN": [3.198, 4.906], "PBEsol": [3.202, 4.898], "LDA": [3.177, 4.858]}, "what_explains_them_in_r²SCAN+rVV10": {"c_over_a": 1.533, "mean_u": 0.389, "least_and_most_buckling_of_a_column_A": [0.45, 0.62], "volume_per_cation_site_A3": 21.63, "density_g_per_cm3": 3.4, "by_element": {"Al": {"coordination": 3.9, "bond_A": 1.911, "bader_charge_e": 2.5, "born_charge_11_33_e": [2.57, 2.75], "shift_against_N_pm_per_MV_per_cm": 0.25, "shift_against_N_pm_per_percent_of_strain": 1.19}, "Zn": {"coordination": 4.0, "bond_A": 2.046, "bader_charge_e": 1.1, "born_charge_11_33_e": [1.82, 1.93], "shift_against_N_pm_per_MV_per_cm": 0.25, "shift_against_N_pm_per_percent_of_strain": 1.03}, "Si": {"coordination": 3.9, "bond_A": 1.799, "bader_charge_e": 3.12, "born_charge_11_33_e": [3.09, 3.36], "shift_against_N_pm_per_MV_per_cm": 0.19, "shift_against_N_pm_per_percent_of_strain": 0.94}, "N": {"coordination": 3.8, "bond_A": 1.905, "bader_charge_e": -2.43, "born_charge_11_33_e": [-2.55, -2.73]}}, "mean_stress_in_the_plane_GPa": 12.5, "effective_polar_frequency_11_33_per_cm": [604, 572], "ions'_part_of_the_permittivity_33": {"linear": 5.61, "between fields of ±1 MV/cm": 5.61}, "with_the_ions_clamped": {"e33_C_per_m2": -0.33, "C33_GPa": 426}, "ions'_part_of_e33_C_per_m2": {"linear": 2.36, "between strains of ±0.5%": 2.36}}}}, "changes": {"from": "AlN with Zn on 8.33% of the cation sites and Si on 8.33% of the cation sites, as a (0001) film at 0% biaxial strain", "the wurtzite phase's static permittivity along c": {"r²SCAN+rVV10": 0.64, "r²SCAN": 0.61, "PBEsol": 0.8, "LDA": 0.78, "methods_agree_on_the_sign": "yes"}, "the wurtzite phase's e33, in C/m²": {"r²SCAN+rVV10": 0.63, "r²SCAN": 0.62, "PBEsol": 0.68, "LDA": 0.69, "methods_agree_on_the_sign": "yes"}, "the wurtzite phase's d33 with its plane clamped, in pm/V": {"r²SCAN+rVV10": 3.21, "r²SCAN": 3.1, "PBEsol": 3.9, "LDA": 3.83, "methods_agree_on_the_sign": "yes"}, "the wurtzite phase's thickness coupling kt², in %": {"r²SCAN+rVV10": 7.7, "r²SCAN": 7.3, "PBEsol": 8.8, "LDA": 9.1, "methods_agree_on_the_sign": "yes"}, "the wurtzite phase's C33, in GPa": {"r²SCAN+rVV10": -87, "r²SCAN": -83, "PBEsol": -85, "LDA": -90, "methods_agree_on_the_sign": "yes"}}, "r²SCAN+rVV10_structure_of_the_wurtzite_phase": {"cell_A": [[9.581, 0.0, 0.0], [0.0, 11.063, 0.0], [0.0, 0.0, 9.793]], "fractional_positions": {"Al": "0.9991 0.9986 0.9993; 0.1676 0.2495 0.9978; 0.0017 0.1676 0.2493; 0.1656 0.4146 0.2492; 0.0014 0.9992 0.5010; 0.1691 0.2483 0.5021; 0.9993 0.1671 0.7506; 0.1671 0.4159 0.7477; 0.9996 0.4989 0.9959; 0.1703 0.7489 0.9972; 0.9984 0.6642 0.2504; 0.1687 0.9185 0.2511; 0.0017 0.5025 0.5023; 0.1609 0.7520 0.5025; 0.9998 0.6679 0.7515; 0.1658 0.9171 0.7524; 0.3343 0.9980 0.9958; 0.5007 0.2518 0.9993; 0.3336 0.1664 0.2502; 0.4974 0.4164 0.2448; 0.4965 0.2484 0.5030; 0.3347 0.1640 0.7515; 0.3332 0.5024 0.9980; 0.4985 0.7460 0.9952; 0.5017 0.9219 0.2513; 0.5030 0.7521 0.5008; 0.5005 0.9158 0.7530; 0.8320 0.2531 0.9965; 0.6636 0.1683 0.2513; 0.6652 0.9995 0.5001; 0.8331 0.2473 0.5007; 0.6653 0.1667 0.7512; 0.8333 0.4175 0.7488; 0.6677 0.5007 0.9950; 0.8318 0.7500 0.9966; 0.8302 0.9207 0.2528; 0.6645 0.5007 0.5009; 0.8356 0.7524 0.5017; 0.6683 0.6673 0.7488; 0.8339 0.9174 0.7510", "Zn": "0.3329 0.9995 0.5042; 0.5008 0.4156 0.7512; 0.3341 0.6689 0.7478; 0.6673 0.0007 0.9983", "Si": "0.3334 0.6608 0.2514; 0.3320 0.4974 0.5014; 0.8357 0.4172 0.2530; 0.6690 0.6645 0.2540", "N": "0.9984 0.0001 0.1945; 0.1661 0.2521 0.1928; 0.0005 0.1688 0.4425; 0.1736 0.4228 0.4427; 0.9999 0.0028 0.6948; 0.1656 0.2497 0.6956; 0.9987 0.1680 0.9467; 0.1675 0.4178 0.9446; 0.9902 0.4942 0.1968; 0.1783 0.7409 0.1987; 0.9978 0.6645 0.4413; 0.1562 0.9101 0.4391; 0.0002 0.4997 0.6939; 0.1548 0.7551 0.6917; 0.0006 0.6650 0.9502; 0.1648 0.9148 0.9495; 0.3341 0.9992 0.1929; 0.4999 0.2524 0.1957; 0.3321 0.1776 0.4395; 0.4905 0.4248 0.4415; 0.3323 0.9982 0.7104; 0.4992 0.2403 0.6921; 0.3336 0.1680 0.9475; 0.4995 0.4205 0.9636; 0.3295 0.5077 0.1974; 0.5018 0.7317 0.2004; 0.3333 0.6558 0.4354; 0.5086 0.9096 0.4393; 0.3236 0.4955 0.6751; 0.5123 0.7531 0.6883; 0.3329 0.6647 0.9546; 0.4922 0.9074 0.9468; 0.6676 0.0032 0.2066; 0.8322 0.2644 0.1966; 0.6663 0.1703 0.4443; 0.8340 0.4172 0.4334; 0.6683 0.0004 0.6948; 0.8344 0.2523 0.6927; 0.6675 0.1793 0.9429; 0.8341 0.4193 0.9432; 0.6792 0.5047 0.2008; 0.8212 0.7443 0.1970; 0.6688 0.6648 0.4326; 0.8344 0.9164 0.4458; 0.6782 0.5055 0.6881; 0.8342 0.7495 0.6937; 0.6672 0.6652 0.9445; 0.8441 0.9098 0.9425"}}, "run_times": ["one phase's search with PET-MAD, and its r²SCAN+rVV10 relaxations in our DFT code (96 atoms): 165 s on 4 vCPUs (AMD EPYC).", "one phase's search with PET-MAD, and its r²SCAN+rVV10 relaxations in our DFT code (96 atoms): 112 s on 8 vCPUs (AMD EPYC).", "one phase's r²SCAN+rVV10 relaxations in our DFT code as a clamped film, with starts and steps from PET-MAD (96 atoms): 96 s on 8 vCPUs (AMD EPYC).", "r²SCAN+rVV10 relaxations and responses to fields and strains, for 1 phase, in our DFT code (96 atoms): 2,002 s on 16 vCPUs (Intel Xeon Platinum 8259CL).", "the phases relaxed again in r²SCAN, in our DFT code, with steps from PET-MAD (96 atoms): 200 s on 8 vCPUs (Intel Xeon).", "r²SCAN relaxations and responses to fields and strains, for 1 phase, in our DFT code (96 atoms): 417 s on 16 vCPUs (AMD EPYC).", "the phases relaxed again in PBEsol, in our DFT code, with steps from PET-MAD (96 atoms): 39 s on 8 vCPUs (AMD EPYC).", "PBEsol relaxations and responses to fields and strains, for 1 phase, in our DFT code (96 atoms): 286 s on 16 vCPUs (AMD EPYC).", "the phases relaxed again in LDA, in our DFT code, with steps from PET-MAD (96 atoms): 30 s on 8 vCPUs (AMD EPYC).", "LDA relaxations and responses to fields and strains, for 1 phase, in our DFT code (96 atoms): 442 s on 16 vCPUs (Intel Xeon 6975P-C).", "HSE06 single points in our DFT code, with a search for lower electronic states (96 atoms): 11 s on one H100."]}